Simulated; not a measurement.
{"material": "amorphous SiO₂/largely crystalline HfO₂ with an oxide layer of 75% Ac and 25% Lu", "family": "dipole layers between amorphous silica and largely crystalline hafnia", "design": {"dopant": "Ac", "codopant": "Lu", "share": 25}, "added_cations_1e14_per_cm2": {"Ac": 5.44, "Lu": 1.81}, "method": "Learned potentials made this structure. NEP89 quenched the two films, and PET-MAD relaxed them, and then, with every mass set to 25 u, melted the middle of the stack at 5000 K, held it at 3200 K for 4.5 ps, cooled it to 1400 K in 9 ps and then to 100 K, and relaxed it. r²SCAN at 500 eV (PAW, Γ point, dipole correction) then relaxed it for up to 12 steps, towards 0.12 eV/Å. Atoms tagged 0 stayed where the potentials put them, and those tagged 2 moved as one body. The undoped stacks' and crystalline oxides' values were calculated beforehand in the DFT code, with the same PAW files. A threshold shift is the vacuum step of a blank, which is the same stack with a layer of HfO₂, less this stack's.", "check_against_measurements": "This method missed its check: for six elements, differences between mean shifts were 0.32 V off, where 0.25 was allowed and predicting no change gives 0.44. That supports a large change's direction, and not its size. The other quantities are unchecked. No measured shift was compared for Ac. No measured shift was compared for Lu.", "limits": "There is no silicon channel, gate metal or fixed charge, and the layer was put at the interface by hand. The potentials have no explicit long-range electrostatics. PET-MAD's energies favour large dipoles more than r²SCAN's do, so it probably exaggerates differences between layers. The slab's free faces can set its gap. The melt's height is fixed by an assumed volume for each oxide, which the added thickness mostly repeats.", "note": "This is one small glass. Its step scatters from glass to glass by 0.6 to 1.2 V, depending on the layer, so only the mean of many is a prediction. A state's shares are as the DFT code divides it among the atoms, and another division would give other shares.", "zero_of_the_shifts": "The blank only adds HfO₂ to HfO₂, which should shift nothing, yet its vacuum step lies 0.26 ± 0.05 V from that of the stack with no layer, for an unknown cause. So the zero of these shifts is unsure by about that much, and those from the blank were mostly more negative than the measured ones.", "threshold_shift_of_all_cells_V": {"mean": -0.499, "standard_error": 0.071, "cells": 128, "mean_from_the_stack_with_no_layer": -0.234}, "r2SCAN": {"vacuum_step_hafnia_less_silica_eV": -1.183, "slab_gap_eV": 4.02, "highest_filled_state_shares": {"Si": 0.0, "O": 0.94, "Hf": 0.04, "Ac": 0.01, "Lu": 0.0}, "lowest_empty_state_shares": {"Si": 0.01, "O": 0.44, "Hf": 0.52, "Ac": 0.02, "Lu": 0.0}, "threshold_shift_V": -1.219, "largest_force_left_eV_per_angstrom": 0.108, "dopants": {"Ac": {"effective_coordination_number": 5.06, "oxygen_bond_angstrom": 2.522, "share_of_its_oxygens_on_Si": 0.54, "share_of_its_oxygens_on_Hf": 0.42}, "Lu": {"effective_coordination_number": 5.87, "oxygen_bond_angstrom": 2.25, "share_of_its_oxygens_on_Si": 0.5, "share_of_its_oxygens_on_Hf": 0.42}}, "Si_O_Si_bridges": 41, "oxygens_on_one_Si": 14, "O_O_bonds": 0}, "structure_from_the_learned_potentials": {"cell_angstrom": [10.5, 10.5, 30.0], "elements": "Si O O O O O Si Si Si O O Si O O O O Si O Si O O Si Si O O O Si O O Si O O Si Si O Si O Si O O Si Si Si O O O O O Si O O O O O O O O O Si O O O Si O Si O Si O O O Si O Hf Hf Hf O O O O O O O O O O O O Hf Hf Hf O O Hf Hf Hf O Hf Hf O Hf Hf O O O O O Hf O O O Hf Hf O Hf O O O Hf O Hf O O O O O O O O Hf O O O O O O Hf Hf Hf O Hf O O O O Ac O O Ac O O O O O Lu Ac O O Lu Ac O O Ac Ac O", "tags": "11100010111010010101100000010100011110001100100101010010101101101001010122221122211221111112112221212121112211112111221221111222221221212221112211111111111111111111", "positions_angstrom": [[9.62, 5.941, 11.321], [9.044, 5.082, 10.045], [4.47, 0.349, 10.206], [1.648, 9.165, 5.825], [3.771, 7.743, 5.447], [7.476, 1.032, 6.088], [7.099, 0.597, 14.628], [8.667, 5.42, 8.502], [10.008, 9.537, 14.232], [7.117, 2.177, 14.987], [3.738, 5.104, 14.35], [5.131, 8.196, 6.234], [10.458, 9.848, 12.712], [7.151, 5.95, 8.382], [3.136, 3.356, 7.391], [8.551, 7.172, 11.403], [9.757, 3.975, 6.479], [1.431, 2.596, 14.715], [4.71, 3.02, 7.363], [6.742, 5.152, 14.642], [1.963, 4.523, 9.476], [0.182, 9.459, 6.441], [2.316, 7.725, 6.144], [6.136, 0.165, 8.111], [9.752, 8.157, 6.104], [8.655, 4.036, 7.668], [6.038, 0.501, 6.551], [6.824, 1.421, 10.442], [9.465, 2.635, 5.674], [2.112, 5.774, 10.527], [4.958, 1.707, 6.425], [1.26, 6.576, 5.724], [10.224, 6.617, 6.289], [5.569, 1.164, 9.374], [6.539, 0.675, 13.022], [3.778, 4.395, 12.872], [9.972, 7.972, 14.537], [5.891, 5.716, 7.393], [1.317, 1.88, 8.692], [0.708, 3.971, 7.196], [7.44, 0.577, 11.668], [2.2, 1.86, 13.494], [0.189, 0.71, 8.851], [9.818, 6.382, 7.861], [7.25, 7.834, 13.634], [0.458, 9.828, 8.017], [9.933, 0.17, 5.726], [1.754, 4.738, 17.097], [9.016, 1.282, 6.442], [3.335, 2.857, 12.863], [6.062, 6.858, 6.219], [0.026, 0.293, 10.366], [9.345, 1.273, 8.062], [4.539, 5.926, 8.284], [3.132, 7.092, 10.091], [2.402, 7.455, 7.754], [9.55, 5.056, 12.655], [9.585, 5.311, 5.551], [10.365, 0.734, 11.89], [2.762, 5.278, 11.924], [4.741, 8.423, 7.805], [5.772, 7.733, 11.637], [0.402, 0.114, 16.733], [5.104, 2.772, 8.907], [7.332, 8.05, 12.021], [5.697, 9.625, 5.728], [1.774, 3.389, 8.261], [0.659, 6.403, 10.93], [5.662, 4.224, 6.793], [0.666, 10.149, 15.192], [3.788, 7.325, 8.561], [7.691, 9.525, 11.394], [4.389, 4.57, 24.113], [7.889, 9.823, 24.131], [6.139, 1.906, 23.016], [7.889, 0.791, 22.738], [0.905, 7.007, 18.952], [7.964, 7.552, 18.758], [6.14, 8.528, 24.5], [4.39, 3.317, 22.528], [7.893, 8.572, 22.545], [9.571, 7.26, 20.838], [3.584, 2.524, 16.392], [6.137, 5.717, 24.545], [6.136, 0.472, 24.552], [4.48, 2.483, 18.966], [4.609, 0.242, 17.856], [2.726, 6.206, 18.332], [4.184, 8.657, 20.472], [6.087, 6.329, 18.957], [6.134, 7.718, 20.721], [4.389, 0.79, 22.731], [9.481, 6.138, 18.752], [0.963, 3.364, 20.427], [4.388, 9.824, 24.128], [0.888, 0.791, 22.731], [0.889, 4.572, 24.118], [7.82, 3.587, 20.294], [4.391, 8.57, 22.544], [6.008, 1.049, 19.165], [7.887, 4.57, 24.116], [4.028, 8.177, 13.913], [2.639, 0.474, 24.549], [7.484, 10.2, 19.273], [4.7, 0.042, 20.327], [1.409, 2.287, 18.778], [2.64, 7.16, 23.025], [9.635, 3.278, 24.491], [9.846, 9.783, 20.337], [2.469, 4.711, 20.088], [4.301, 3.795, 20.414], [0.862, 8.42, 20.43], [9.642, 8.53, 24.501], [8.086, 8.697, 20.443], [9.612, 2.172, 20.777], [2.32, 9.696, 19.839], [7.89, 6.046, 22.733], [9.638, 1.909, 23.02], [4.483, 5.036, 18.483], [9.64, 7.161, 23.026], [2.641, 5.719, 24.546], [4.28, 7.557, 18.815], [7.642, 2.3, 18.722], [1.964, 0.275, 17.26], [2.712, 2.13, 20.907], [2.64, 3.278, 24.483], [0.884, 3.318, 22.534], [9.64, 0.473, 24.553], [2.639, 1.907, 23.014], [7.888, 3.318, 22.531], [6.215, 10.102, 15.508], [9.639, 5.718, 24.546], [0.89, 6.043, 22.732], [2.628, 7.413, 20.976], [0.889, 8.569, 22.544], [1.716, 2.773, 16.703], [0.889, 9.825, 24.127], [6.14, 7.161, 23.024], [6.138, 3.276, 24.485], [3.026, 0.923, 19.062], [6.248, 2.214, 20.891], [7.709, 5.004, 18.734], [4.39, 6.043, 22.727], [2.639, 8.531, 24.498], [7.556, 3.758, 13.052], [2.946, 0.426, 13.672], [8.853, 1.37, 12.044], [3.801, 9.332, 11.885], [5.308, 4.632, 12.371], [9.88, 9.671, 17.52], [9.685, 6.234, 16.782], [6.113, 6.55, 16.945], [8.6, 10.323, 14.574], [5.41, 6.579, 13.621], [5.426, 4.001, 16.344], [2.576, 7.272, 16.622], [1.014, 1.738, 12.333], [9.332, 0.907, 18.938], [1.079, 6.216, 15.208], [6.052, 4.825, 20.559], [9.883, 4.537, 19.921], [3.788, 9.617, 15.88], [7.902, 7.878, 16.092], [10.316, 1.62, 16.9]]}, "structure_after_r2SCAN": {"cell_angstrom": [10.5, 10.5, 30.0], "elements": "Si O O O O O Si Si Si O O Si O O O O Si O Si O O Si Si O O O Si O O Si O O Si Si O Si O Si O O Si Si Si O O O O O Si O O O O O O O O O Si O O O Si O Si O Si O O O Si O Hf Hf Hf O O O O O O O O O O O O Hf Hf Hf O O Hf Hf Hf O Hf Hf O Hf Hf O O O O O Hf O O O Hf Hf O Hf O O O Hf O Hf O O O O O O O O Hf O O O O O O Hf Hf Hf O Hf O O O O Ac O O Ac O O O O O Lu Ac O O Lu Ac O O Ac Ac O", "tags": "11100010111010010101100000010100011110001100100101010010101101101001010122221122211221111112112221212121112211112111221221111222221221212221112211111111111111111111", "positions_angstrom": [[9.623, 6.001, 11.267], [9.05, 5.073, 10.033], [4.48, 0.408, 10.19], [1.648, 9.165, 5.825], [3.771, 7.743, 5.447], [7.476, 1.032, 6.088], [7.225, 0.679, 14.585], [8.667, 5.42, 8.502], [10.16, 9.676, 14.207], [7.207, 2.246, 14.993], [3.766, 5.218, 14.278], [5.131, 8.196, 6.234], [10.617, 9.976, 12.688], [7.151, 5.95, 8.382], [3.136, 3.356, 7.391], [8.563, 7.23, 11.266], [9.757, 3.975, 6.479], [1.565, 2.824, 14.608], [4.71, 3.02, 7.363], [6.768, 5.266, 14.574], [1.958, 4.527, 9.462], [0.182, 9.459, 6.441], [2.316, 7.725, 6.144], [6.136, 0.165, 8.111], [9.752, 8.157, 6.104], [8.655, 4.036, 7.668], [6.038, 0.501, 6.551], [6.884, 1.458, 10.391], [9.465, 2.635, 5.674], [2.09, 5.798, 10.494], [4.958, 1.707, 6.425], [1.26, 6.576, 5.724], [10.224, 6.617, 6.289], [5.6, 1.187, 9.374], [6.68, 0.79, 12.98], [3.825, 4.525, 12.8], [10.14, 8.113, 14.483], [5.891, 5.716, 7.393], [1.317, 1.88, 8.692], [0.708, 3.971, 7.196], [7.555, 0.655, 11.619], [2.32, 2.013, 13.422], [0.189, 0.71, 8.851], [9.818, 6.382, 7.861], [7.348, 7.923, 13.528], [0.458, 9.828, 8.017], [9.933, 0.17, 5.726], [1.936, 4.946, 17.041], [9.016, 1.282, 6.442], [3.479, 2.958, 12.762], [6.062, 6.858, 6.219], [0.086, 0.306, 10.362], [9.345, 1.273, 8.062], [4.539, 5.926, 8.284], [3.132, 7.101, 10.076], [2.402, 7.455, 7.754], [9.577, 5.163, 12.622], [9.585, 5.311, 5.551], [10.471, 0.851, 11.862], [2.68, 5.323, 11.917], [4.741, 8.423, 7.805], [5.818, 7.88, 11.564], [0.557, 0.303, 16.677], [5.104, 2.772, 8.907], [7.387, 8.149, 11.921], [5.697, 9.625, 5.728], [1.774, 3.389, 8.261], [0.644, 6.467, 10.822], [5.662, 4.224, 6.793], [0.812, 10.324, 15.145], [3.788, 7.325, 8.561], [7.84, 9.618, 11.341], [4.552, 4.845, 24.025], [8.052, 10.097, 24.043], [6.301, 2.18, 22.928], [8.052, 1.065, 22.651], [1.059, 7.249, 18.876], [8.123, 7.772, 18.665], [6.303, 8.803, 24.412], [4.552, 3.592, 22.44], [8.055, 8.846, 22.458], [9.744, 7.512, 20.768], [3.668, 2.642, 16.418], [6.299, 5.992, 24.458], [6.298, 0.746, 24.464], [4.677, 2.724, 18.875], [4.792, 0.432, 17.803], [2.867, 6.438, 18.241], [4.339, 8.916, 20.375], [6.236, 6.561, 18.899], [6.294, 7.965, 20.653], [4.552, 1.064, 22.643], [9.643, 6.357, 18.648], [1.124, 3.603, 20.336], [4.551, 10.099, 24.04], [1.051, 1.066, 22.644], [1.051, 4.846, 24.03], [7.98, 3.824, 20.2], [4.554, 8.844, 22.457], [6.17, 1.271, 19.095], [8.05, 4.844, 24.029], [3.977, 8.219, 13.836], [2.801, 0.749, 24.461], [7.657, 10.444, 19.223], [4.853, 0.304, 20.267], [1.535, 2.506, 18.698], [2.803, 7.434, 22.937], [9.798, 3.553, 24.404], [10.006, 10.027, 20.272], [2.599, 4.953, 20.03], [4.449, 4.041, 20.315], [1.027, 8.675, 20.329], [9.804, 8.805, 24.414], [8.252, 8.92, 20.341], [9.765, 2.413, 20.709], [2.489, 9.951, 19.758], [8.052, 6.32, 22.645], [9.801, 2.183, 22.932], [4.62, 5.263, 18.488], [9.803, 7.436, 22.938], [2.803, 5.993, 24.458], [4.438, 7.804, 18.729], [7.795, 2.539, 18.629], [2.108, 0.468, 17.209], [2.884, 2.39, 20.815], [2.803, 3.553, 24.396], [1.047, 3.592, 22.446], [9.802, 0.748, 24.465], [2.802, 2.182, 22.927], [8.051, 3.593, 22.443], [6.359, 10.13, 15.423], [9.801, 5.993, 24.458], [1.053, 6.317, 22.644], [2.788, 7.677, 20.897], [1.052, 8.843, 22.456], [1.82, 2.987, 16.617], [1.051, 10.1, 24.039], [6.302, 7.435, 22.937], [6.3, 3.551, 24.397], [3.198, 1.173, 18.937], [6.417, 2.453, 20.815], [7.858, 5.23, 18.675], [4.553, 6.318, 22.64], [2.802, 8.805, 24.41], [7.564, 3.828, 13.002], [3.04, 0.58, 13.653], [8.96, 1.485, 11.974], [3.723, 9.429, 11.855], [5.317, 4.844, 12.251], [10.054, 9.871, 17.496], [9.842, 6.353, 16.712], [6.229, 6.687, 16.905], [8.744, 10.451, 14.516], [5.46, 6.704, 13.538], [5.614, 4.116, 16.39], [2.721, 7.488, 16.556], [1.143, 1.86, 12.242], [9.498, 1.142, 18.864], [1.31, 6.333, 15.051], [6.215, 5.062, 20.505], [10.046, 4.761, 19.828], [3.889, 9.743, 15.837], [8.022, 7.959, 15.952], [10.46, 1.811, 16.806]]}, "run_times": ["melt and quench of 2 cells with the learned potential PET-MAD, 64 runs (164 atoms): 3,224 to 7,169 s each on 4 vCPUs (AMD EPYC, Intel Xeon).", "r²SCAN relaxation, 128 runs (164 atoms): 343 to 2,541 s each on 16 vCPUs (AMD EPYC, Intel Xeon).", "HSE06 single point, 4 runs (164 atoms): 760 to 2,092 s each on 16 vCPUs (AMD EPYC, Intel Xeon)."]}